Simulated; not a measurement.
{"formula": "PbTe", "space_group": "Fm-3m", "property": "lattice thermal conductivity", "of": {"temperature_K": 600}, "method": {"name": "the phonons' Boltzmann equation with three-phonon, four-phonon and isotope scattering, and wave-like tunnelling between branches, on forces from r²SCAN+rVV10", "program": "The DFT code, phono3py 4.13 and FourPhonon 1.3, with our own scripts for the force constants", "known_error": "In our tests near 300 K, some in PBEsol, crystals that were too anharmonic for this method or had imaginary modes came out at 0.3 to 4 times the measured value."}, "notes": ["Wavevectors q are in the reciprocal axes of the conventional cell.", "The vibrations are calculated without spin–orbit coupling, which can shift them with such heavy atoms.", "The remaining notes are on the crystal's structure and ground state.", "The ground state's two gaps alone don't show whether spin–orbit coupling has inverted the bands.", "Without spin–orbit coupling, the gap in r²SCAN+rVV10 of a compound of Pb, Bi or Po can be far wider than the real one, as it is in PbTe and Bi₂Te₃.", "With spin–orbit coupling a gap in r²SCAN+rVV10 is usually too narrow, unless the bands are inverted, so it needn't be nearer the real one than the gap without."], "caution": "Some of these results are doubtful; see the notes after them.", "values": {"conductivity_W_per_m_K": null}, "structure": {"cell": {"a": 6.49}, "sites": [["Pb", "4a", 0, 0, 0], ["Te", "4b", 0.5, 0.5, 0.5]], "relaxed_in": "r²SCAN+rVV10", "starting_structure": "a calculated one from the Materials Project"}, "measured": ["The measured thermal conductivity of the lattice is 2.5 W/(m K), at 300 K (quoted by Toher et al., arXiv:1407.7789, 2014).", "Defects scatter too, so a real sample's value tends to lie below a perfect crystal's."], "ground_state": {"method": "r²SCAN+rVV10", "program": "dft", "energy_above_hull_meV_per_atom": 0, "magnetic_order": "none"}, "notes_on_the_results": {"notes": ["The conductivity isn't settled, since in displacements as large as thermal motion's at 600 K the cubic forces are 37.5% of the harmonic ones, and we trust force constants of the lattice at rest only up to 30%. The fitted force constants give no imaginary phonon.", "Its phonons' widths are on average 12.5% of their frequencies, where we trust this perturbation theory only up to 8%. Without four-phonon scattering, whose calculated rates are unsure once they are so high, the mean width would be 7.5%. The solution itself came to 0.84 W/(m K), as a mean over directions. That and the figures below may be far off, and count as no values. In our tests, crystals that were too anharmonic mostly came out at 0.4 to 0.9 times their measured conductivities, but CuI at 4 times. The force constants were fitted to the forces in 72 randomly displaced supercells, with Born charges found by perturbation theory with r²SCAN.", "The heat capacity is 1.21 MJ/(m³ K). In displacements as large as classical thermal motion's, the cubic forces are 37% of the harmonic ones. The strongest bonds set that figure, which says little of a loosely held atom. Over all the modes, most of which carry little heat, the phonons' widths are on average 12.5% of their frequencies, and would be 7.5% without four-phonon scattering. Four-phonon collisions make 31% of the scattering of those that carry the heat.", "Half of the heat is carried by phonons below 40 cm⁻¹, and nine tenths below 85, in a spectrum that reaches 121. Half is carried by free paths of over 2.2 nm, in modes that hold 11% of the heat capacity. Half is carried by phonons that are faster than 1.5 km/s, and half by those that live longer than 1.4 ps. These medians follow whichever modes still carry the heat, so more scattering can raise them.", "By frequency, in steps of 10 cm⁻¹ from zero, the shares of the heat are 4, 13, 14, 19, 14, 7, 6, 8, 8 and 4%, with 2% above 100. By branch, counted from the lowest at each wavevector, they are 29, 21, 28, 9, 8 and 5%.", "These are the 8 modes with the largest shares of the heat on this mesh of 9,261 wavevectors, each with its number of equivalent wavevectors, its frequency, speed and lifetime, and their joint share: branch 3 at q = (1/21, 1/21, 1/21), ×8, 12 cm⁻¹, 2.8 km/s, 46 ps, 4.6%; branch 3 at q = (2/21, 2/21, 0), ×12, 21 cm⁻¹, 3.0 km/s, 7.6 ps, 1.1%; branch 2 at q = (2/21, 0, 0), ×6, 6 cm⁻¹, 1.2 km/s, 79 ps, 1.0%; branch 1 at q = (2/21, 0, 0), ×6, 6 cm⁻¹, 1.2 km/s, 79 ps, 1.0%; branch 2 at q = (1/7, 1/21, 1/21), ×24, 13 cm⁻¹, 2.0 km/s, 9.3 ps, 1.0%; branch 3 at q = (1/7, 1/21, 1/21), ×24, 27 cm⁻¹, 3.4 km/s, 3.0 ps, 1.0%; branch 1 at q = (5/21, 1/7, 1/21), ×48, 18 cm⁻¹, 1.6 km/s, 7.2 ps, 0.9%; branch 1 at q = (2/21, 2/21, 0), ×12, 9 cm⁻¹, 1.1 km/s, 42 ps, 0.8%. The modes nearest Γ also stand for the longer waves that the mesh misses, so their shares, and those of the lowest frequencies, depend on the mesh. The four-phonon rates are sampled at random, so the lifetime and share of a mode that is scattered mostly that way can be far off.", "It would be 59% higher without four-phonon scattering, the same with one isotope of each element, and 7% lower by relaxation times, which treat every collision as resisting the flow. Tunnelling between modes gives 16% of it, or 0.13 W/(m K), which is left out of the shares of the heat above. Our own correction for the longest sound waves, which phono3py's mesh samples poorly, gives 4% of the conductivity. In grains of 100 nm, whose walls scatter every phonon, it is 0.79 W/(m K), or 94% as much. Of the heat in those grains, tunnelling aside, half is carried below 42 cm⁻¹ and nine tenths below 86, and the lowest three branches carry 77%. Tunnelling isn't calculated again for the mean values without four-phonon scattering, with one isotope of each element and in grains, but is held at 0.13 W/(m K).", "By the fitted force constants, the lowest optical mode at Γ is 39 cm⁻¹, with 62% of its kinetic energy on Te and 38% on Pb; and the lowest mode of the waves that double the cell, at X, is 26 cm⁻¹, moving the atoms mostly across the wavevector, with 85% of its kinetic energy on Pb and 15% on Te. Under 40 cm⁻¹ the fit can be off by tens of cm⁻¹, and can hide a weak instability.", "At 600 K its phonons are strongly damped. Heat then also shifts their frequencies, which is left out, and can change the value by a third or more.", "A separate calculation of its harmonic spectrum, by frozen waves, found no imaginary mode at its own wavevectors.", "The remaining notes are on the crystal's structure and ground state.", "The crystal's relaxation began in space group Pnma with 8 atoms in the primitive cell, and ended within 0.03 Å of the higher symmetry of space group Fm-3m."]}, "run_times": {"this_property": ["Drawing of randomly displaced supercells: 1 s on 4 vCPUs (AMD EPYC).", "r²SCAN+rVV10 single point, 76 runs: from 8 s (30 atoms, 8 k-points) to 31 s (30 atoms, 3×3×3 k-mesh) on 16 vCPUs (AMD EPYC), summing to 21 min.", "r²SCAN DFPT permittivity and Born charges with their ground state (2 atoms, 7×7×7 k-mesh, 11×11×11 k-mesh for the density and further k-points of its own for the field's response): 52 s on 4 vCPUs (AMD EPYC).", "phono3py and FourPhonon, phonon Boltzmann transport with three-phonon scattering and randomly sampled four-phonon processes, after a fit of force constants to given forces (2 atoms, 9,261 three-phonon q-points): 76 s on 16 vCPUs (AMD EPYC).", "Together these used 5.9 vCPU-hours."]}}